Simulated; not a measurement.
{"formula": "CuNi9O10", "space_group": "P-1", "property": "electronic permittivity and Born charges", "method": {"name": "HSE06 perturbation theory, with the ions held, on the structure from r²SCAN+U (U = 2.4 eV on Ni), in its magnetic order", "program": "dft", "known_error": "In our tests of HSE06 on 15 magnetic insulators, beside four in which it gave no value or didn't finish, the electronic permittivity was typically 6% from the measured one, and no crystal's mean error was much over 10%, except in two compounds of Eu, whose values were 20 and 51% too high."}, "notes": ["The indices and the reflectance, at normal incidence, hold well below the gap and above the vibrations, and the polarisability is by Clausius and Mossotti's relation. A single permittivity is a mean over directions, and the single index and the reflectance follow from the mean electronic permittivity. The principal indices are listed lowest first, and the birefringence is their spread.", "Tensors have x along a and y in the plane of a and b, and a Born tensor is that of the atom at its site's listed position, with a row for each direction of the field. An element's sites are numbered in the structure's order.", "The structure's stability wasn't tested in HSE06.", "The remaining notes are on the crystal's structure and ground state.", "r²SCAN binds monovalent Cu in oxides too weakly against divalent Cu and the metal, by about 0.1 eV for each Cu atom in our test against measurement. So it makes Cu₂O unstable against CuO and Cu, though the real one is stable.", "r²SCAN+U can choose the wrong magnetic order, or give one to a crystal that really has none."], "caution": "Some of these results are doubtful; see the notes after them.", "structure": {"cell": {"a": 5.111, "b": 5.928, "c": 6.589, "alpha": 102.6, "beta": 97.57, "gamma": 105.79}, "sites": [["Cu", "1a", 0, 0, 0], ["Ni", "1c", 0, 0.5, 0], ["Ni", "2i", 0.2, 0.9004, 0.4004], ["Ni", "2i", 0.2018, 0.4017, 0.3992], ["Ni", "2i", 0.3971, 0.2959, 0.8013], ["Ni", "2i", 0.4002, 0.796, 0.7998], ["O", "2i", 0.0973, 0.4475, 0.6988], ["O", "2i", 0.1001, 0.9492, 0.7015], ["O", "2i", 0.2918, 0.8568, 0.097], ["O", "2i", 0.3158, 0.3713, 0.1069], ["O", "2i", 0.4986, 0.2472, 0.4988]], "relaxed_in": "r²SCAN+U (U = 2.4 eV on Ni)", "starting_structure": "a calculated one from the Materials Project"}, "values": {"electronic_permittivity": 5.23, "refractive_index": 2.29, "principal_refractive_indices": [2.248, 2.299, 2.313], "birefringence": 0.066, "reflectance_below_the_gap": 0.153, "electronic_polarisability_Å3_per_formula_unit": 25.6, "electronic_permittivity_tensor": [[5.27, -0.11, -0.01], [-0.11, 5.14, -0.08], [-0.01, -0.08, 5.28]], "born_charges_e": [{"site": "Cu", "mean": 2.29, "tensor": [[2.38, -0.18, -0.02], [-0.19, 2.13, -0.11], [-0.01, -0.13, 2.34]]}, {"site": "Ni1", "mean": 2.2, "tensor": [[2.19, -0.05, -0.01], [0.03, 2.2, -0.01], [0.01, -0.04, 2.21]]}, {"site": "Ni2", "mean": 2.22, "tensor": [[2.15, 0.02, 0.05], [0.01, 2.25, -0.06], [0.03, -0.06, 2.26]]}, {"site": "Ni3", "mean": 2.2, "tensor": [[2.19, 0, -0.01], [0.01, 2.23, -0.06], [0, -0.03, 2.19]]}, {"site": "Ni4", "mean": 2.2, "tensor": [[2.18, -0.03, 0.02], [-0.03, 2.2, 0.01], [0, -0.03, 2.21]]}, {"site": "Ni5", "mean": 2.2, "tensor": [[2.22, 0.01, -0.03], [-0.02, 2.22, 0], [-0.03, 0.01, 2.16]]}, {"site": "O1", "mean": -2.21, "tensor": [[-2.19, 0.02, 0], [-0.02, -2.23, 0.04], [-0.01, 0.02, -2.22]]}, {"site": "O2", "mean": -2.22, "tensor": [[-2.17, -0.05, 0.01], [-0.01, -2.23, 0.02], [0.01, 0.03, -2.27]]}, {"site": "O3", "mean": -2.22, "tensor": [[-2.27, 0.06, -0.04], [0.07, -2.23, 0.02], [-0.04, 0.03, -2.17]]}, {"site": "O4", "mean": -2.18, "tensor": [[-2.2, 0.1, 0.03], [0.07, -2.13, 0.03], [0.01, 0.07, -2.22]]}, {"site": "O5", "mean": -2.22, "tensor": [[-2.2, -0.01, -0.03], [0, -2.24, 0.07], [0.02, 0.04, -2.22]]}]}, "ground_state": {"method": "r²SCAN+U", "program": "dft", "energy_above_hull_meV_per_atom": 26, "magnetic_order": "ferrimagnetic", "kind_of_order_is_decided_in_this_method": false}, "notes_on_the_results": {"notes": ["Where the gap without exact exchange is narrow or closed, as it is here, HSE06's electronic permittivity can be far off.", "The remaining notes are on the crystal's structure and ground state.", "The magnetic order is undecided, since the lowest states are too close to rank with confidence.", "The gap depends on the order: in r²SCAN+U and on the same k-points, another state, with opposed spins and no net moment, has a gap that is 0.06 eV wider.", "The crystal has moments on Cu, which has no U, and in our tests on such compounds the gap in r²SCAN+U was typically a third of HSE06's."]}, "run_times": {"this_property": ["HSE06 single point (20 atoms, 60 k-points, spin-polarised): 66 s on 16 vCPUs (AMD EPYC).", "HSE06 DFPT permittivity and Born charges with their ground state (20 atoms, 60 k-points, further k-points of its own for the field's response, spin-polarised): 33 min on 32 vCPUs (Intel Xeon).", "Together these used 18 vCPU-hours."]}}